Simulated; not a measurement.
{"formula": "Ca2CoPtO6", "space_group": "P-1", "property": "relaxed structure and formation energy", "method": {"name": "r²SCAN+U (U = 2.3 eV on Co)", "program": "our DFT code", "known_error": "On oxides and halides with a U in our tests, it missed measured formation enthalpies by 0.03 eV per atom and volumes by 1% on average. Its competing phases and elements may have used any of our builds. Put on one zero, their energies agreed within 0.13 meV per atom in nine of ten, but about one magnetic run in fifty ended in another state."}, "notes": ["A learned potential took the relaxation's first steps, and DFT finished it. No distortion of lower symmetry was looked for, except any that an order of spins or orbitals brings, so the crystal may be unstable against one.", "The values with spin–orbit coupling rest on a further run, with no atom moved and the spins started along c. All the others leave it out. In our tests on six compounds, our DFT code and VASP differed by 0.01 eV per atom on average in the coupling's effect on the formation energy.", "The hull is built from a list of measured and predicted phases of these elements, in the same method. Most of those were relaxed by a learned potential and then loosely by DFT, which in a few left the potential's cell as it was.", "The energies of the metals with a U, and of O₂, F₂ and Cl₂, each have a shift that is fitted to measured formation enthalpies.", "The states at the Fermi level are averaged over about 0.1 eV.", "A label such as O1 counts that element's sites, in the structure's order.", "The formation energy is relative to fcc Ca, Co's fitted energy, fcc Pt and O₂'s fitted energy.", "Our list of phases has no other structure of this formula, so none was compared.", "A non-collinear magnetic order, of which none was calculated, may be lower.", "r²SCAN+U can choose the wrong magnetic order, or give one to a crystal that really has none."], "caution": "Some of these results are doubtful; see the notes after them.", "structure": {"cell": {"a": 5.363, "b": 5.409, "c": 5.439, "alpha": 119.42, "beta": 90.99, "gamma": 118.69}, "sites": [["Ca", "2i", 0.2664, 0.522, 0.7671], ["Co", "1a", 0, 0, 0], ["Pt", "1f", 0.5, 0, 0.5], ["O", "2i", 0.1541, 0.894, 0.6486], ["O", "2i", 0.3014, 0.0071, 0.1951], ["O", "2i", 0.3048, 0.5049, 0.1904]], "relaxed_in": "r²SCAN+U (U = 2.3 eV on Co)", "before_relaxation": {"source": "a calculated one from the Alexandria database", "space_group": "P-1", "cell": {"a": 5.445, "b": 5.482, "c": 5.496, "alpha": 119.55, "beta": 90.92, "gamma": 118.94}, "sites": [["Ca", "2i", 0.2685, 0.525, 0.7689], ["Co", "1a", 0, 0, 0], ["Pt", "1f", 0.5, 0, 0.5], ["O", "2i", 0.1491, 0.888, 0.646], ["O", "2i", 0.303, 0.0052, 0.1924], ["O", "2i", 0.3089, 0.5027, 0.1875]]}}, "values": {"formation_energy_eV_per_atom": -1.853, "energy_above_hull_meV_per_atom": 98, "band_gap_eV": 0.0, "states_at_fermi_level_per_eV_per_atom": 0.52, "unenhanced_sommerfeld_coefficient_mJ_per_K2_per_mol_of_atoms": 1.21, "density_g_per_cm3": 6.28, "volume_Å3_per_atom": 11.38, "magnetic_order": "antiferromagnetic", "kind_of_order_is_decided_in_this_method": false, "net_moment_μB_per_formula_unit": 0.0, "formation_energy_with_spin_orbit_eV_per_atom": -1.873, "band_gap_with_spin_orbit_eV": 0.0, "states_at_fermi_level_with_spin_orbit_per_eV_per_atom": 0.5, "dimensions_of_bonding": 3, "is_polar": false, "nearest_neighbours_Å": {"Co–O": 1.89, "Pt–O": 1.98, "Ca–O": 2.28}, "neighbours": {"Ca": "12 O at 2.28 to 3.18 Å [distorted CaO₁₂ cuboctahedron]", "Co": "6 O (2 at 1.89 and 4 at 2.02 Å) [CoO₆ octahedron]", "Pt": "6 O at 1.98 Å [PtO₆ octahedron, angles 86 to 94°]", "O1": "1 Pt at 1.98 Å, 1 Co at 2.02 Å (Pt–O–Co 149°) and 3 Ca (1 at 2.28, 1 at 2.69 and 1 at 2.86 Å)", "O2": "1 Co at 1.89 Å, 1 Pt at 1.98 Å (Co–O–Pt 156°) and 2 Ca at 2.39 and 2.42 Å", "O3": "1 Pt at 1.98 Å, 1 Co at 2.02 Å (Pt–O–Co 154°) and 3 Ca (1 at 2.36, 1 at 2.39 and 1 at 3.01 Å)"}, "shortest_distances_of_other_pairs_Å": {"Ca–Co": 3.26, "Ca–Pt": 3.28, "Ca–Ca": 3.7, "Co–Pt": 3.79}, "lowest_mixture_of_other_formulas": [{"formula": "Ca5Pt3O12", "space_group": "P-62m", "share_of_atoms": 0.667, "formation_energy_eV_per_atom": -2.116, "structure_is_from": "our own calculations"}, {"formula": "CaCo3O6", "space_group": "C2", "share_of_atoms": 0.333, "formation_energy_eV_per_atom": -1.622, "structure_is_from": "our own calculations"}], "energy_above_that_mixture_meV_per_atom": 98}, "notes_on_the_results": {"notes": ["Through its 12 O, Ca shares faces with 6 Ca, 4 Co and 4 Pt, and corners with 12 Ca. Through its 6 O, Co shares faces with 8 Ca, and corners with 6 Pt. Through its 6 O, Pt shares faces with 8 Ca, and corners with 6 Co.", "The magnetic order is undecided, since the lowest states are too close to rank with confidence.", "In its magnetic order, a distortion shifts atoms by up to 0.02 Å, which is averaged out in the structure that is given.", "Occupations of the d shells' natural orbitals, out of 1 for each spin, with U = 2.3 eV on Co: Co, majority 1.00 × 3, 0.98, 0.96 and minority 0.99, 0.37, 0.22, 0.20, 0.18.", "The electrons with a U may settle in several states, and this is the lowest that a search found in this cell.", "The crystal comes out as a metal with its U, which suits insulators: a U favours moments, and an order of charges or orbitals that would open a gap can be missed."]}, "run_times": {"relaxation_and_ground_state": ["The learned potential PET-OMat, first guess at the structure, which DFT may not use (10 atoms): 15 s on 4 vCPUs (AMD EPYC).", "Our DFT code, r²SCAN+U single point, 6 runs: from 16 s (10 atoms, 6×6×6 k-mesh, light settings) to 35 s (10 atoms, 108 k-points, spin-polarised) on 4 vCPUs (AMD EPYC), summing to 2.8 min.", "Our DFT code, r²SCAN+U single point, 12 runs (spin-polarised, light settings): from 13 s (10 atoms, 6×6×6 k-mesh) to 36 s (20 atoms, 108 k-points) on 16 vCPUs (AMD EPYC), summing to 4.0 min.", "Our DFT code, r²SCAN+U search for the lowest filling of the orbitals, 2 runs (spin-polarised, light settings): 42 s (20 atoms, 12 k-points) and 2.2 min (10 atoms, 3×3×3 k-mesh) on 4 vCPUs (AMD EPYC).", "Our DFT code, r²SCAN+U relaxation, 7 runs: from 36 s (10 atoms, 7×7×7 k-mesh, 11 steps) to 1.8 min (20 atoms, 196 k-points, spin-polarised, 6 steps) on 16 vCPUs (AMD EPYC), summing to 7.9 min.", "Our DFT code, r²SCAN+U single point (10 atoms, 6×6×6 k-mesh, spin-polarised, light settings): 25 s on 16 vCPUs (AMD EPYC).", "Our DFT code, r²SCAN+U single point with band energies (20 atoms, 405 k-points, bands at 436 k-points, spin-polarised): 2.7 min on 16 vCPUs (AMD EPYC).", "Our DFT code, r²SCAN+U single point with density of states (20 atoms, 96 k-points, 768-point k-mesh for the density of states, spin-polarised): 73 s on 16 vCPUs (AMD EPYC).", "Our DFT code, r²SCAN+U+SOC single point with density of states (20 atoms, 96 k-points, 768-point k-mesh for the density of states): 8.0 min on 16 vCPUs (AMD EPYC).", "Together these used 6.8 vCPU-hours."]}}